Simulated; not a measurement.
{"formula": "Rb6InP3S14", "space_group": "C2/c", "property": "point defect", "of": {"defect": "N on S's site", "site": ["S", "8f", 0.1257, 0.3921, 0.239]}, "method": {"name": "HSE06 supercell at one k-point, with the atoms held where r²SCAN+rVV10 left them after a search in PBEsol, and corrected for its size", "program": "VASP 6.6.1, with our DFT code for the band gap and the permittivities, and pydefect 0.10.1 for the correction"}, "notes": ["Only the nearest neighbours are listed, so longer bonds may be left out.", "The remaining notes are on the crystal's structure and ground state.", "The gap in r²SCAN+rVV10 is typically 20 to 30% too narrow, by our tests."], "caution": "Some of these results are doubtful; see the notes after them.", "values": {"host_band_gap_eV": 3.06, "stable_charges": [1, 0, -1], "transition_levels": [{"charges": "+1/0", "above_valence_band_eV": 0.47, "below_conduction_band_eV": 2.59}, {"charges": "0/-1", "above_valence_band_eV": 1.55, "below_conduction_band_eV": 1.51}]}, "structure": {"cell": {"a": 19.552, "b": 10.961, "c": 12.952, "beta": 107.24}, "sites": [["Rb", "8f", 0.0932, 0.118, 0.0877], ["Rb", "8f", 0.1171, 0.3183, 0.4891], ["Rb", "8f", 0.215, 0.1143, 0.852], ["In", "4e", 0, 0.632, 0.25], ["P", "4e", 0, 0.943, 0.25], ["P", "8f", 0.1938, 0.4678, 0.8294], ["S", "8f", 0.0435, 0.1756, 0.66], ["S", "8f", 0.0428, 0.4803, 0.1288], ["S", "8f", 0.075, 0.0473, 0.3519], ["S", "8f", 0.1257, 0.3921, 0.239], ["S", "8f", 0.1302, 0.3747, 0.9052], ["S", "8f", 0.2325, 0.3621, 0.7343], ["S", "8f", 0.233, 0.0707, 0.5667]], "relaxed_in": "r²SCAN+rVV10", "starting_structure": "a measured one from the Crystallography Open Database"}, "ground_state": {"method": "r²SCAN+rVV10", "program": "our DFT code", "energy_above_hull_meV_per_atom": 0, "magnetic_order": "none"}, "notes_on_the_results": {"notes": ["Charges from +1 to −1 were calculated, in a supercell of 48 atoms whose images lie 11.0 Å apart. There, at one mean-value k-point, away from Γ, VASP relaxed eleven defect structures with PBEsol, and then, with r²SCAN+rVV10, the best at each charge that the defect held. A relaxation stops, often at its first step in the second functional, once it is predicted to gain under 4 meV more in the first or 8 meV in the second, and that gain is counted. One that runs out of steps may have up to 50 meV left. The size correction (after Kumagai and Oba) uses a static permittivity of 6.1 to 8.3 by axis. Of three sites it is on the one that is lowest at a charge of −1, by 0.93 and 1.07 eV in PBEsol. Its other charges were started only there, and on another site its levels may differ. Of the seven sites that S has, only three were calculated.", "VASP then ran HSE06 on three of the defect's structures and on the perfect cell, with the atoms held. Those are the states that were stable in r²SCAN or might become so, and the hybrid hasn't tested any other charge. The valence-band top is the perfect cell's highest level, moved by r²SCAN's step from its k-point to the true top, and the gap of 3.1 eV is HSE06's by our DFT code.", "As the Fermi level rises through the gap, the defect's charge goes from +1 to 0, then −1. (+1/0) lies 0.47 eV above the valence-band top and 2.59 eV below the conduction-band bottom. (0/−1) lies 1.55 eV above the valence-band top and 1.51 eV below the conduction-band bottom.", "Counting from the valence-band top, the study from r²SCAN+rVV10's energies, in the same gap, has (+1/0) at 0.37 eV; (0/−1) at 1.53 eV.", "At a charge of −1, it has 1 P at 1.64 Å and 1 S at 1.71 Å, where S had 1 S at 2.06 Å and 1 P at 2.14 Å, and lies 0.3 Å off the site. At a charge of 0, with one unpaired electron and 86% of the atoms' spin on one N and one S, it has 1 S at 1.63 Å and 1 P at 1.70 Å, where S had 1 S at 2.06 Å and 1 P at 2.14 Å, and lies 0.5 Å off the site. At a charge of +1, it has 1 S at 1.59 Å and 1 P at 1.71 Å, where S had 1 S at 2.06 Å and 1 P at 2.14 Å, and lies 0.4 Å off the site, and 2 S atoms have moved 0.8 to 0.9 Å off their sites.", "In the study in r²SCAN, the last hole at a charge of +1 is bound hardly more deeply, if at all, than one that traps itself in the perfect crystal, which gains 0.35 eV with its self-interaction avoided. So it may belong or pass to the host, and that charge may not be stable. HSE06 often makes so wide a gap too narrow, by a few tenths of an eV or, in the widest, by over 2 eV, so levels may lie further from one edge or both than is given, and one just inside the true gap may be missed."], "on_the_method": {"known_error": "Only two deep acceptors' levels were checked, which were 0.06 and 0.13 eV deeper than measured."}}, "run_times": {"this_property": ["Our DFT code, r²SCAN single point, 2 runs (48 atoms): 12 s (15 k-points) and 24 s (30 k-points) on 16 vCPUs (AMD EPYC).", "Our DFT code, r²SCAN single point with band energies, 4 runs (48 atoms): from 16 s (15 k-points, bands at 6 k-points) to 37 s (18 k-points, bands at 4 k-points) on 16 vCPUs, summing to 1.8 min.", "Our DFT code, HSE06 single point with band energies (48 atoms, 4 k-points, bands at 1 k-point): 5.2 min on 32 vCPUs (Intel Xeon).", "Our DFT code, r²SCAN DFPT Γ-point phonons, permittivity and Born charges with their ground state (48 atoms, 15 k-points, further k-points of its own for the field's response): 9.5 min on 16 vCPUs (Intel Xeon).", "pydefect, finite-size charge corrections, 12 runs: 2 to 3 s each on 4 vCPUs, summing to 35 s.", "Its runs, timed or not, include those on the perfect crystal, and the semilocal search for the defect's structures."]}}